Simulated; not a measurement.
{"formula": "Co5Ni4Pt4", "space_group": "I4/m", "property": "plasma frequency and Fermi velocity", "method": {"name": "r²SCAN", "program": "The DFT code and BoltzTraP2 26.3.1", "known_error": "In our tests on 28 metals, its plasma frequencies missed the measured ones by 13% in the median and were mostly too high, most of all in the magnets Fe and FeSn, at 1.7 and 2.6 times the measured."}, "notes": ["BoltzTraP2 interpolated the bands from 3515 irreducible k-points. The sums over the Fermi surface are at 300 K, without spin–orbit coupling. The plasma frequency is Drude's, unscreened. All electrons are taken to have one mean free path λ, which isn't calculated. Correlations that make electrons heavier are left out.", "These are the figures of the magnetic order that is given, and can change much with that order.", "The remaining notes are on the crystal's structure and ground state.", "r²SCAN puts the magnetic metals Cr, Fe and Co too low in energy beside many of their compounds, so one that has been made can seem unstable, most of all where that element is among its competing phases.", "r²SCAN can give a metal moments that are too large, or that the real one lacks, and can choose the wrong order."], "structure": {"cell": {"a": 9.274, "c": 3.716}, "sites": [["Co", "2a", 0, 0, 0], ["Co", "8h", 0.3166, 0.4621, 0], ["Ni", "8h", 0.076, 0.6083, 0], ["Pt", "8h", 0.1458, 0.2331, 0]], "relaxed_in": "r²SCAN", "starting_structure": "a calculated one from the Alexandria database"}, "values": {"plasma_frequency_eV": 4.61, "rms_fermi_velocity_1e5_m_per_s": 3.41, "resistivity_times_mean_free_path_1e-16_ohm_m2": 11.9, "lowest_plasma_frequency_eV": 4.26, "highest_plasma_frequency_eV": 4.78, "resistivity_times_mean_free_path_along_best_axis_1e-16_ohm_m2": 11.6, "resistivity_times_mean_free_path_along_worst_axis_1e-16_ohm_m2": 12.5, "spin_polarisation_of_current_percent": 66}, "ground_state": {"method": "r²SCAN", "program": "dft", "energy_above_hull_meV_per_atom": 36, "magnetic_order": "ferromagnetic"}, "notes_on_the_results": {"notes": ["The plasma frequency is 4.78 eV in the ab plane and 4.26 along c, with a root mean square of 4.61.", "The resistivity times λ is 11.6 × 10⁻¹⁶ Ω m² in the ab plane and 12.5 along c, with a harmonic mean of 11.9.", "The mean plasma frequency is 4.21 eV for the majority spin and 1.90 eV for the minority spin, which add in squares. In these sums the two spins have 0.11 and 0.75 states per eV and atom, with root-mean-square velocities of 8.61 and 1.50 × 10⁵ m/s. With one relaxation time, the current's spin polarisation is 66%, in favour of the majority spin."]}, "run_times": {"this_property": ["r²SCAN single point with band energies, 29 runs (13 atoms, 648 k-points, spin-polarised): from 32 s (bands at 96 k-points) to 56 s (bands at 293 k-points) on 16 vCPUs, summing to 20 min.", "BoltzTraP2, band interpolation and Boltzmann transport, 4 runs (13 atoms, 21 bands): from 32 s (527 irreducible k-points) to 40 s (181 irreducible k-points) on 4 vCPUs (AMD EPYC), summing to 2.5 min.", "BoltzTraP2, band interpolation and Boltzmann transport (13 atoms, 21 bands, 3,515 irreducible k-points): 78 s on 32 vCPUs (AMD EPYC).", "Together these used 6.3 vCPU-hours."]}}